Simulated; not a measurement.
{"formula": "Zr4RhPt", "space_group": "I422", "property": "relaxed structure and formation energy", "method": {"name": "r²SCAN", "program": "dft", "known_error": "On alloys and other crystals with few anions or none in our tests, it missed measured formation enthalpies by 0.05 eV per atom and volumes by 1.5% on average. Its competing phases and elements may have used one too. Put on one zero, their energies agreed within 0.13 meV per atom in nine of ten, but about one magnetic run in fifty ended in another state."}, "notes": ["A learned potential took the relaxation's first steps, and DFT finished it. No distortion of lower symmetry was looked for, except any that an order of spins or orbitals brings, so the crystal may be unstable against one.", "The values with spin–orbit coupling rest on a further run, with no atom moved. All the others leave it out.", "The hull is built from a list of measured and predicted phases of these elements, in the same method. Most of those were relaxed by a learned potential and then loosely by DFT, which in a few left the potential's cell as it was.", "In our tests the cohesive energies of 22 transition metals missed by 0.4 eV per atom on average, and a compound carries its elements' errors in proportion.", "The states at the Fermi level are averaged over about 0.1 eV.", "The formation energy is relative to ω-Zr (lower in r²SCAN than its usual form), fcc Rh and fcc Pt.", "Our list of phases has no other structure of this formula, so none was compared."], "values": {"formation_energy_eV_per_atom": -0.712, "energy_above_hull_meV_per_atom": 0, "cohesive_energy_eV_per_atom": 6.36, "band_gap_eV": 0.0, "states_at_fermi_level_per_eV_per_atom": 1.26, "unenhanced_sommerfeld_coefficient_mJ_per_K2_per_mol_of_atoms": 2.97, "density_g_per_cm3": 9.15, "volume_Å3_per_atom": 20.04, "magnetic_order": "none", "formation_energy_with_spin_orbit_eV_per_atom": -0.716, "band_gap_with_spin_orbit_eV": 0.0, "states_at_fermi_level_with_spin_orbit_per_eV_per_atom": 1.22, "dimensions_of_bonding": 3, "is_polar": false, "nearest_neighbours_Å": {"Rh–Pt": 2.78, "Zr–Rh": 2.83}, "neighbours": {"Zr": "2 Rh at 2.83 Å, 2 Pt at 2.83 Å and 11 Zr at 3.03 to 3.51 Å", "Rh": "2 Pt at 2.78 Å and 8 Zr at 2.83 Å", "Pt": "2 Rh at 2.78 Å and 8 Zr at 2.83 Å"}, "lowest_mixture_of_other_formulas": [{"formula": "Zr3Pt", "space_group": "I-42m", "share_of_atoms": 0.667, "formation_energy_eV_per_atom": -0.63, "structure_is_from": "our own calculations"}, {"formula": "ZrRh", "space_group": "Pnma", "share_of_atoms": 0.333, "formation_energy_eV_per_atom": -0.871, "structure_is_from": "the Materials Project"}], "energy_above_that_mixture_meV_per_atom": -2}, "structure": {"cell": {"a": 6.581, "c": 5.552}, "sites": [["Zr", "8j", 0.1627, 0.6627, 0.25], ["Rh", "2a", 0, 0, 0], ["Pt", "2b", 0, 0, 0.5]], "relaxed_in": "r²SCAN", "before_relaxation": {"source": "a calculated one from the Alexandria database", "space_group": "I422", "cell": {"a": 6.616, "c": 5.562}, "sites": [["Zr", "8j", 0.1619, 0.6619, 0.25], ["Rh", "2a", 0, 0, 0], ["Pt", "2b", 0, 0, 0.5]]}}, "notes_on_the_results": {"notes": ["The relaxed crystal is itself among the listed phases, one from Alexandria.", "No lower state came from starting with parallel or opposed spins."]}, "run_times": {"relaxation_and_ground_state": ["The learned potential PET-MAD, first guess at the structure, which DFT may not use (6 atoms): 10 s on 4 vCPUs (AMD EPYC).", "r²SCAN single point, 17 runs: from 7 s (6 atoms, 256 k-points, light settings) to 52 s (12 atoms, 128 k-points, spin-polarised, light settings) on 4 vCPUs (AMD EPYC), summing to 6.7 min.", "r²SCAN relaxation (6 atoms, 7×7×7 k-mesh, 5 steps): 18 s on 4 vCPUs (AMD EPYC).", "r²SCAN relaxation (6 atoms, 9×9×9 k-mesh, 4 steps): 12 s on 16 vCPUs (AMD EPYC).", "r²SCAN single point with band energies (6 atoms, 360 k-points, bands at 163 k-points): 24 s on 4 vCPUs (AMD EPYC).", "r²SCAN single point with density of states (6 atoms, 192 k-points, 1,536-point k-mesh for the density of states): 14 s on 4 vCPUs (AMD EPYC).", "r²SCAN+SOC single point with density of states (6 atoms, 192 k-points, 1,536-point k-mesh for the density of states): 24 s on 16 vCPUs (AMD EPYC).", "Together these used 41 vCPU-minutes."]}}